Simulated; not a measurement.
{"material": "amorphous LaNbO₄ on Si", "family": "amorphous insulators on silicon, germanium and other cubic channels", "design": {"channel": "Si", "host": "Nb", "guest": "La", "share": 0.5, "nitrogen": 0}, "what": "one periodic stack of amorphous LaNbO₄ and Si(001), with two interfaces", "formula": "La18Nb18O88Si88", "method": "A stack is periodic, with two abrupt interfaces on Si(001), and has no native oxide, interlayer, hydrogen or fixed charge. The insulator has just enough extra anions to take the electrons of the faces' cut bonds. The insulator was melted and quenched between the faces by the learned potential PET-MAD, with every mass set to 25 u, under restraints that keep the channel whole, its back bonds free of anions, the anions apart and the film unpolarised. Then r²SCAN relaxed it for up to about eight steps at one k-point, with the channel's inner planes held, and lined up the two sides by the potentials at their atoms. The insulator's edges are medians over 6 cells of the glass alone, which PET-MAD quenched and r²SCAN relaxed. They are from PBE0 with 1/ε∞ of exact exchange, in one snapshot of PET-MAD's zero-point and 300 K vibrations. The channel's edges are HSE06's at r²SCAN's lattice, with the valence edge raised as spin–orbit coupling raises r²SCAN's. The code is our DFT code, but for the channel's lattice and spin–orbit shift and the glass's ε∞, which are VASP's.", "check_against_measurements": {"summary": "This method failed its check, against internal photoemission from one group on 12 channels and photoemission from seven groups on silicon. Between channels, a change in the insulator's conduction edge over the channel's valence edge was 0.68 eV off (root mean square), where 0.5 was allowed and predicting no change gives 0.70. A change of insulator was 0.69 eV off for electrons, against 0.64, and 0.87 for holes, against 0.92. Without silica, both were about twice as far off as predicting no change. Against internal photoemission, the conduction edges of insulators other than silica lay 0.5 eV too low on silicon, on average, and 0.5 eV too high on germanium. Barriers for holes were 0.7 eV too high on average, and Al₂O₃'s and HfO₂'s on silicon 0.9 to 2.3 eV too high. Nine of the alloy channels weren't compared, SiGe among them. The channel's gap, which the barrier for electrons subtracts, is unchecked, as are the density, the permittivity and the bonds.", "properties": {}}, "caveats": ["The potential feels no long-range field, and it sets where the ions near the interface end up, and so the interface's dipole. Melting eight pairs again in r²SCAN moved their mean barriers by up to 0.7 eV, and the standard errors leave that out.", "A stack has a gap if r²SCAN gives it over 0.3 eV at its one k-point. The others are averaged in, and the mean is unsound if they are the majority.", "By our own rule, a cell is partly crystallised if its cations' strongest Bragg peak is over half a perfect crystal's. Glassy ones have 0.15 to 0.4 of it, and some lie between.", "The hybrid's gaps of these glasses can miss those of real films by about 2 eV either way. Silica's is 9.9 eV against a measured 8.9 (Afanas'ev and Stesmans, 2000)."], "against_photoemission": "This very pair wasn't compared. In the check's AlLaO₃ on Si, the insulator's conduction edge over the channel's valence edge is within 0.1 eV of one group's measured value, and the barrier for holes is 0.36 eV above what follows from that group's gap of the insulator. In the check's LaLuO₃ on Si, the insulator's conduction edge over the channel's valence edge is 0.12 eV below one group's measured value, and the barrier for holes is 0.21 eV above what follows from that group's gap of the insulator. In the check's LaScO₃ on Si, the insulator's conduction edge over the channel's valence edge is 0.18 eV below one group's measured value, and the barrier for holes is within 0.1 eV of what follows from that group's gap of the insulator. This design may miss by another amount.", "this_stack": {"electron_barrier_ev": 0.728, "hole_barrier_ev": 3.519, "r2scan_gap_at_one_k_point_ev": 0.73}, "mean_of_all_stacks": {"electron_barrier_ev": 1.068, "hole_barrier_ev": 3.179, "percent_with_a_gap": 100.0}, "partly_crystallised": false, "strongest_bragg_peak_of_the_cations": 0.2, "mean_atom_of_the_channel_faces": {"bonds_to_insulator_anions": 2.0, "bonds_to_insulator_cations": 0.0, "bonds_along_the_face": 0.0, "share_with_under_four_bonds": 0.0}, "largest_force_left_ev_angstrom": 0.052, "quench_ps": 13.8, "structure_from_learned_potential": {"lattice_angstrom": [[10.88, 0.0, 0.0], [0.0, 10.88, 0.0], [0.0, 0.0, 32.797]], "sites_fractional": [["Si", 0.9829, 0.9801, 0.4119], ["Si", 0.2783, 0.2799, 0.4138], ["Si", 0.0122, 0.5229, 0.4167], ["Si", 0.232, 0.7179, 0.4192], ["Si", 0.5288, 0.0189, 0.4173], ["Si", 0.7254, 0.236, 0.4168], ["Si", 0.481, 0.4848, 0.4127], ["Si", 0.7781, 0.7753, 0.4201], ["Si", 0.1226, 0.3784, 0.3752], ["Si", 0.38, 0.1238, 0.376], ["Si", 0.1326, 0.8695, 0.3759], ["Si", 0.3692, 0.6225, 0.3721], ["Si", 0.6232, 0.3745, 0.373], ["Si", 0.8719, 0.1286, 0.3748], ["Si", 0.6312, 0.8758, 0.3752], ["Si", 0.8727, 0.6294, 0.3753], ["Si", 0.0002, 0.2506, 0.3332], ["Si", 0.2518, 0.0004, 0.3339], ["Si", 0.0013, 0.751, 0.3328], ["Si", 0.2468, 0.4985, 0.331], ["Si", 0.4993, 0.2489, 0.3318], ["Si", 0.7513, 0.0004, 0.332], ["Si", 0.5009, 0.751, 0.3334], ["Si", 0.7504, 0.5015, 0.3331], ["Si", 0.125, 0.125, 0.2903], ["Si", 0.375, 0.375, 0.2903], ["Si", 0.125, 0.625, 0.2903], ["Si", 0.375, 0.875, 0.2903], ["Si", 0.625, 0.125, 0.2903], ["Si", 0.875, 0.375, 0.2903], ["Si", 0.625, 0.625, 0.2903], ["Si", 0.875, 0.875, 0.2903], ["Si", 0.0, 0.0, 0.2488], ["Si", 0.25, 0.25, 0.2488], ["Si", 0.0, 0.5, 0.2488], ["Si", 0.25, 0.75, 0.2488], ["Si", 0.5, 0.0, 0.2488], ["Si", 0.75, 0.25, 0.2488], ["Si", 0.5, 0.5, 0.2488], ["Si", 0.75, 0.75, 0.2488], ["Si", 0.125, 0.375, 0.2073], ["Si", 0.375, 0.125, 0.2073], ["Si", 0.125, 0.875, 0.2073], ["Si", 0.375, 0.625, 0.2073], ["Si", 0.625, 0.375, 0.2073], ["Si", 0.875, 0.125, 0.2073], ["Si", 0.625, 0.875, 0.2073], ["Si", 0.875, 0.625, 0.2073], ["Si", 0.0, 0.25, 0.1659], ["Si", 0.25, 0.0, 0.1659], ["Si", 0.0, 0.75, 0.1659], ["Si", 0.25, 0.5, 0.1659], ["Si", 0.5, 0.25, 0.1659], ["Si", 0.75, 0.0, 0.1659], ["Si", 0.5, 0.75, 0.1659], ["Si", 0.75, 0.5, 0.1659], ["Si", 0.125, 0.125, 0.1244], ["Si", 0.375, 0.375, 0.1244], ["Si", 0.125, 0.625, 0.1244], ["Si", 0.375, 0.875, 0.1244], ["Si", 0.625, 0.125, 0.1244], ["Si", 0.875, 0.375, 0.1244], ["Si", 0.625, 0.625, 0.1244], ["Si", 0.875, 0.875, 0.1244], ["Si", 0.0015, 0.9996, 0.0816], ["Si", 0.2502, 0.2503, 0.0823], ["Si", 0.0041, 0.497, 0.0847], ["Si", 0.2498, 0.7527, 0.081], ["Si", 0.5008, 0.9999, 0.0828], ["Si", 0.7462, 0.253, 0.0836], ["Si", 0.4973, 0.5029, 0.0813], ["Si", 0.7495, 0.7506, 0.083], ["Si", 0.1306, 0.3806, 0.0409], ["Si", 0.3757, 0.1264, 0.0412], ["Si", 0.126, 0.8794, 0.0375], ["Si", 0.3767, 0.6286, 0.0379], ["Si", 0.621, 0.3758, 0.0407], ["Si", 0.8732, 0.1293, 0.0431], ["Si", 0.627, 0.8751, 0.0405], ["Si", 0.882, 0.6248, 0.0455], ["Si", 0.9797, 0.2748, 0.0038], ["Si", 0.2772, 0.985, 0.9971], ["Si", 0.0153, 0.7281, 0.001], ["Si", 0.2292, 0.5272, 0.9966], ["Si", 0.5159, 0.2324, 0.9985], ["Si", 0.7288, 0.0278, 0.0017], ["Si", 0.4855, 0.7737, 0.9967], ["Si", 0.7761, 0.4816, 0.0061], ["La", 0.2387, 0.2554, 0.9357], ["La", 0.5801, 0.1345, 0.8019], ["O", 0.26, 0.9357, 0.7635], ["O", 0.6841, 0.2255, 0.6586], ["O", 0.1253, 0.5041, 0.8631], ["O", 0.0335, 0.0417, 0.4561], ["O", 0.1964, 0.2859, 0.7312], ["O", 0.1471, 0.6226, 0.6092], ["O", 0.1065, 0.2412, 0.8755], ["O", 0.7173, 0.7901, 0.6071], ["Nb", 0.0296, 0.3728, 0.8519], ["Nb", 0.2266, 0.2365, 0.6726], ["O", 0.5019, 0.1236, 0.8786], ["O", 0.8737, 0.3761, 0.9899], ["O", 0.398, 0.2824, 0.6702], ["O", 0.9065, 0.2577, 0.6044], ["O", 0.0009, 0.9659, 0.9087], ["O", 0.2704, 0.4742, 0.9527], ["O", 0.6888, 0.2912, 0.9179], ["Nb", 0.7986, 0.8214, 0.6572], ["O", 0.3781, 0.5926, 0.6687], ["La", 0.9613, 0.2732, 0.7304], ["O", 0.9159, 0.6768, 0.6345], ["O", 0.5908, 0.3215, 0.8365], ["O", 0.5459, 0.2983, 0.5948], ["O", 0.9292, 0.9284, 0.6497], ["Nb", 0.5981, 0.817, 0.8285], ["O", 0.3664, 0.2381, 0.7879], ["O", 0.5738, 0.49, 0.8916], ["Nb", 0.7364, 0.4741, 0.9082], ["La", 0.3252, 0.5688, 0.8827], ["O", 0.8859, 0.8787, 0.4291], ["O", 0.4083, 0.8603, 0.696], ["O", 0.058, 0.1571, 0.6753], ["O", 0.993, 0.8313, 0.5699], ["O", 0.8794, 0.3806, 0.8819], ["La", 0.1286, 0.9421, 0.7034], ["O", 0.0403, 0.326, 0.7971], ["O", 0.7521, 0.5054, 0.7547], ["O", 0.151, 0.4221, 0.6606], ["Nb", 0.8788, 0.0389, 0.7974], ["O", 0.7047, 0.6959, 0.8143], ["O", 0.381, 0.3794, 0.4285], ["O", 0.1604, 0.9113, 0.6293], ["O", 0.9795, 0.2668, 0.5139], ["Nb", 0.0975, 0.1611, 0.4899], ["O", 0.723, 0.0937, 0.5786], ["O", 0.483, 0.4265, 0.7409], ["La", 0.9674, 0.4701, 0.6146], ["O", 0.8851, 0.1262, 0.8444], ["O", 0.4716, 0.9498, 0.8144], ["O", 0.7377, 0.7373, 0.4658], ["Nb", 0.7305, 0.2619, 0.6055], ["O", 0.948, 0.4734, 0.4588], ["O", 0.7788, 0.9915, 0.9568], ["O", 0.2239, 0.7805, 0.8894], ["O", 0.7321, 0.9501, 0.8023], ["Nb", 0.1105, 0.9051, 0.8728], ["La", 0.4164, 0.9198, 0.9], ["La", 0.5478, 0.4313, 0.6643], ["O", 0.1284, 0.725, 0.6827], ["O", 0.123, 0.6299, 0.9881], ["La", 0.5826, 0.5304, 0.8026], ["O", 0.737, 0.4358, 0.6134], ["O", 0.778, 0.2996, 0.4582], ["O", 0.6358, 0.8891, 0.8798], ["La", 0.8077, 0.7351, 0.5378], ["O", 0.4769, 0.1008, 0.5346], ["O", 0.4765, 0.7163, 0.8543], ["Nb", 0.8075, 0.5866, 0.7099], ["O", 0.4855, 0.9443, 0.456], ["O", 0.7962, 0.6149, 0.8869], ["O", 0.0193, 0.0695, 0.7585], ["O", 0.4599, 0.2689, 0.9543], ["O", 0.3788, 0.8771, 0.9855], ["O", 0.5051, 0.7504, 0.7712], ["Nb", 0.3308, 0.3948, 0.7628], ["La", 0.1971, 0.12, 0.8017], ["O", 0.539, 0.7499, 0.9514], ["Nb", 0.2144, 0.5747, 0.6803], ["La", 0.3584, 0.2514, 0.5605], ["Nb", 0.064, 0.7693, 0.6172], ["O", 0.6706, 0.6244, 0.6778], ["O", 0.2869, 0.0793, 0.6858], ["La", 0.8734, 0.1474, 0.915], ["O", 0.7192, 0.3524, 0.538], ["O", 0.9362, 0.765, 0.9624], ["La", 0.7526, 0.7818, 0.932], ["O", 0.7995, 0.1665, 0.7676], ["O", 0.2187, 0.2387, 0.4598], ["O", 0.5198, 0.5544, 0.6059], ["O", 0.0263, 0.9209, 0.823], ["O", 0.7311, 0.5433, 0.9625], ["O", 0.4938, 0.9613, 0.6088], ["O", 0.209, 0.2187, 0.613], ["Nb", 0.5261, 0.2882, 0.8902], ["O", 0.1183, 0.622, 0.4296], ["O", 0.6275, 0.1285, 0.43], ["Nb", 0.8591, 0.3907, 0.5028], ["Nb", 0.5819, 0.4701, 0.5599], ["O", 0.2365, 0.0194, 0.8648], ["La", 0.0408, 0.081, 0.6037], ["Nb", 0.4254, 0.8908, 0.7524], ["O", 0.2619, 0.044, 0.952], ["Nb", 0.5838, 0.0032, 0.562], ["O", 0.5405, 0.5563, 0.4497], ["O", 0.6241, 0.8671, 0.5325], ["O", 0.1694, 0.1067, 0.5359], ["O", 0.6193, 0.1259, 0.9915], ["O", 0.3547, 0.489, 0.8089], ["O", 0.8992, 0.5204, 0.5393], ["La", 0.507, 0.7438, 0.479], ["O", 0.6599, 0.8993, 0.6764], ["O", 0.9082, 0.4634, 0.6882], ["O", 0.6375, 0.6085, 0.533], ["O", 0.3633, 0.3486, 0.8848], ["La", 0.5086, 0.7546, 0.6392], ["O", 0.0289, 0.2206, 0.9607], ["O", 0.3005, 0.7511, 0.4603], ["O", 0.2283, 0.5268, 0.7343], ["La", 0.5059, 0.0761, 0.6734], ["O", 0.863, 0.7499, 0.7121], ["O", 0.4389, 0.4282, 0.5341], ["O", 0.5164, 0.0381, 0.7413]]}, "structure_after_r2scan": {"lattice_angstrom": [[10.88, 0.0, 0.0], [0.0, 10.88, 0.0], [0.0, 0.0, 32.797]], "sites_fractional": [["Si", 0.9796, 0.9776, 0.4097], ["Si", 0.2789, 0.2786, 0.4128], ["Si", 0.0121, 0.5224, 0.4156], ["Si", 0.2295, 0.718, 0.4174], ["Si", 0.5292, 0.0164, 0.4158], ["Si", 0.7244, 0.2319, 0.4143], ["Si", 0.4809, 0.4827, 0.4105], ["Si", 0.7755, 0.7725, 0.4181], ["Si", 0.122, 0.3765, 0.3753], ["Si", 0.3788, 0.1218, 0.3758], ["Si", 0.1313, 0.8692, 0.375], ["Si", 0.3682, 0.6223, 0.3714], ["Si", 0.6232, 0.3727, 0.372], ["Si", 0.8716, 0.1273, 0.3734], ["Si", 0.6299, 0.8738, 0.374], ["Si", 0.8716, 0.6268, 0.3746], ["Si", 0.0001, 0.2503, 0.3325], ["Si", 0.251, 0.9999, 0.3332], ["Si", 0.0, 0.7497, 0.3323], ["Si", 0.2459, 0.4975, 0.3307], ["Si", 0.4981, 0.2472, 0.3314], ["Si", 0.7504, 0.9987, 0.3312], ["Si", 0.4997, 0.7501, 0.3326], ["Si", 0.7499, 0.5001, 0.3322], ["Si", 0.125, 0.125, 0.2903], ["Si", 0.375, 0.375, 0.2903], ["Si", 0.125, 0.625, 0.2903], ["Si", 0.375, 0.875, 0.2903], ["Si", 0.625, 0.125, 0.2903], ["Si", 0.875, 0.375, 0.2903], ["Si", 0.625, 0.625, 0.2903], ["Si", 0.875, 0.875, 0.2903], ["Si", 0.0, 0.0, 0.2488], ["Si", 0.25, 0.25, 0.2488], ["Si", 0.0, 0.5, 0.2488], ["Si", 0.25, 0.75, 0.2488], ["Si", 0.5, 0.0, 0.2488], ["Si", 0.75, 0.25, 0.2488], ["Si", 0.5, 0.5, 0.2488], ["Si", 0.75, 0.75, 0.2488], ["Si", 0.125, 0.375, 0.2073], ["Si", 0.375, 0.125, 0.2073], ["Si", 0.125, 0.875, 0.2073], ["Si", 0.375, 0.625, 0.2073], ["Si", 0.625, 0.375, 0.2073], ["Si", 0.875, 0.125, 0.2073], ["Si", 0.625, 0.875, 0.2073], ["Si", 0.875, 0.625, 0.2073], ["Si", 0.0, 0.25, 0.1659], ["Si", 0.25, 0.0, 0.1659], ["Si", 0.0, 0.75, 0.1659], ["Si", 0.25, 0.5, 0.1659], ["Si", 0.5, 0.25, 0.1659], ["Si", 0.75, 0.0, 0.1659], ["Si", 0.5, 0.75, 0.1659], ["Si", 0.75, 0.5, 0.1659], ["Si", 0.125, 0.125, 0.1244], ["Si", 0.375, 0.375, 0.1244], ["Si", 0.125, 0.625, 0.1244], ["Si", 0.375, 0.875, 0.1244], ["Si", 0.625, 0.125, 0.1244], ["Si", 0.875, 0.375, 0.1244], ["Si", 0.625, 0.625, 0.1244], ["Si", 0.875, 0.875, 0.1244], ["Si", 0.0009, 0.0005, 0.0815], ["Si", 0.2493, 0.2509, 0.0825], ["Si", 0.0022, 0.4981, 0.0844], ["Si", 0.2497, 0.7523, 0.0812], ["Si", 0.5006, 0.0, 0.0829], ["Si", 0.7474, 0.2519, 0.0834], ["Si", 0.4978, 0.5019, 0.0814], ["Si", 0.7501, 0.7496, 0.0831], ["Si", 0.1291, 0.3806, 0.0409], ["Si", 0.3754, 0.1277, 0.0416], ["Si", 0.1251, 0.8789, 0.038], ["Si", 0.3747, 0.6261, 0.038], ["Si", 0.6216, 0.3743, 0.0406], ["Si", 0.8739, 0.1295, 0.0418], ["Si", 0.6274, 0.8742, 0.0409], ["Si", 0.8791, 0.624, 0.0444], ["Si", 0.9796, 0.2776, 0.0027], ["Si", 0.2761, 0.9857, 0.9986], ["Si", 0.0153, 0.7283, 0.0012], ["Si", 0.2259, 0.5264, 0.9965], ["Si", 0.517, 0.2305, 0.9988], ["Si", 0.7277, 0.0262, 0.0014], ["Si", 0.4829, 0.7728, 0.9985], ["Si", 0.7735, 0.48, 0.0048], ["La", 0.2434, 0.2526, 0.935], ["La", 0.578, 0.1184, 0.8008], ["O", 0.2592, 0.9143, 0.7629], ["O", 0.6766, 0.2042, 0.6571], ["O", 0.1248, 0.4941, 0.8574], ["O", 0.031, 0.0371, 0.4541], ["O", 0.1984, 0.2663, 0.7273], ["O", 0.1424, 0.6029, 0.6072], ["O", 0.1141, 0.2323, 0.873], ["O", 0.7166, 0.7682, 0.6066], ["Nb", 0.0329, 0.3592, 0.8482], ["Nb", 0.2212, 0.2147, 0.67], ["O", 0.4996, 0.1166, 0.881], ["O", 0.8743, 0.3783, 0.9871], ["O", 0.3911, 0.2579, 0.6599], ["O", 0.9028, 0.2342, 0.6032], ["O", 0.0042, 0.9669, 0.911], ["O", 0.265, 0.4723, 0.9521], ["O", 0.6924, 0.2869, 0.9176], ["Nb", 0.7973, 0.7992, 0.6566], ["O", 0.3732, 0.5689, 0.6655], ["La", 0.9572, 0.2449, 0.7293], ["O", 0.9123, 0.6542, 0.6341], ["O", 0.5895, 0.3032, 0.8343], ["O", 0.5466, 0.2786, 0.5912], ["O", 0.9285, 0.9053, 0.6491], ["Nb", 0.5903, 0.8031, 0.8319], ["O", 0.3567, 0.2201, 0.7887], ["O", 0.5984, 0.4874, 0.8829], ["Nb", 0.7506, 0.4711, 0.9065], ["La", 0.3149, 0.5652, 0.8827], ["O", 0.8815, 0.8776, 0.4265], ["O", 0.4092, 0.8367, 0.6969], ["O", 0.0556, 0.1315, 0.6738], ["O", 0.9882, 0.815, 0.5698], ["O", 0.8825, 0.3702, 0.8779], ["La", 0.1301, 0.921, 0.7023], ["O", 0.0424, 0.3055, 0.7939], ["O", 0.7506, 0.4899, 0.7557], ["O", 0.1466, 0.4014, 0.6583], ["Nb", 0.875, 0.0173, 0.7988], ["O", 0.6925, 0.6738, 0.8228], ["O", 0.3803, 0.3793, 0.4271], ["O", 0.1585, 0.8904, 0.6276], ["O", 0.9826, 0.2639, 0.5106], ["Nb", 0.0989, 0.1543, 0.4877], ["O", 0.7153, 0.0756, 0.576], ["O", 0.4771, 0.3956, 0.7377], ["La", 0.9615, 0.449, 0.6125], ["O", 0.8783, 0.1112, 0.8444], ["O", 0.4702, 0.9377, 0.8132], ["O", 0.7371, 0.7346, 0.4643], ["Nb", 0.7277, 0.2395, 0.6043], ["O", 0.947, 0.4743, 0.458], ["O", 0.7765, 0.9879, 0.9562], ["O", 0.2145, 0.7674, 0.8949], ["O", 0.7296, 0.9271, 0.8041], ["Nb", 0.1058, 0.8916, 0.8761], ["La", 0.4123, 0.9092, 0.9047], ["La", 0.5416, 0.4071, 0.6608], ["O", 0.1249, 0.705, 0.6809], ["O", 0.1215, 0.63, 0.9872], ["La", 0.5795, 0.5102, 0.8022], ["O", 0.7347, 0.4138, 0.6112], ["O", 0.7803, 0.2957, 0.4555], ["O", 0.6308, 0.8789, 0.8817], ["La", 0.8053, 0.7183, 0.5349], ["O", 0.4627, 0.076, 0.5355], ["O", 0.457, 0.7208, 0.8589], ["Nb", 0.8029, 0.5622, 0.7091], ["O", 0.4899, 0.9392, 0.4547], ["O", 0.8229, 0.6126, 0.8917], ["O", 0.0164, 0.045, 0.7584], ["O", 0.4617, 0.2686, 0.9545], ["O", 0.3784, 0.8782, 0.9863], ["O", 0.5056, 0.7325, 0.7734], ["Nb", 0.3269, 0.375, 0.762], ["La", 0.1918, 0.0955, 0.8027], ["O", 0.5332, 0.7477, 0.9525], ["Nb", 0.2099, 0.5532, 0.6784], ["La", 0.3536, 0.2351, 0.5615], ["Nb", 0.0598, 0.7488, 0.6165], ["O", 0.6645, 0.5967, 0.6773], ["O", 0.2862, 0.0585, 0.6837], ["La", 0.8748, 0.1433, 0.916], ["O", 0.7214, 0.3363, 0.5355], ["O", 0.9373, 0.7692, 0.9626], ["La", 0.7495, 0.774, 0.9349], ["O", 0.796, 0.142, 0.7668], ["O", 0.2227, 0.233, 0.4589], ["O", 0.5215, 0.5363, 0.6031], ["O", 0.0218, 0.9076, 0.8256], ["O", 0.7216, 0.5385, 0.9614], ["O", 0.4895, 0.9367, 0.609], ["O", 0.1954, 0.1988, 0.6102], ["Nb", 0.533, 0.2802, 0.8898], ["O", 0.1166, 0.6224, 0.4288], ["O", 0.6263, 0.1269, 0.4288], ["Nb", 0.858, 0.3842, 0.5002], ["Nb", 0.5823, 0.4499, 0.5568], ["O", 0.2351, 0.0001, 0.8656], ["La", 0.0363, 0.0561, 0.6008], ["Nb", 0.4257, 0.8719, 0.7531], ["O", 0.261, 0.0428, 0.9528], ["Nb", 0.5749, 0.9825, 0.5616], ["O", 0.5429, 0.5538, 0.4474], ["O", 0.6141, 0.8451, 0.5327], ["O", 0.1629, 0.0931, 0.5338], ["O", 0.6171, 0.1221, 0.9902], ["O", 0.3562, 0.4751, 0.8064], ["O", 0.8983, 0.5088, 0.5396], ["La", 0.5023, 0.7381, 0.4764], ["O", 0.6586, 0.8774, 0.6759], ["O", 0.8993, 0.435, 0.6872], ["O", 0.6396, 0.5859, 0.5293], ["O", 0.3746, 0.3525, 0.8857], ["La", 0.5084, 0.731, 0.639], ["O", 0.0322, 0.2253, 0.9594], ["O", 0.298, 0.7525, 0.4586], ["O", 0.226, 0.5065, 0.7323], ["La", 0.5039, 0.0518, 0.672], ["O", 0.8583, 0.7254, 0.7108], ["O", 0.4371, 0.4088, 0.5325], ["O", 0.5146, 0.0203, 0.7401]]}, "definitions": "The barrier for holes is the channel's valence edge less the insulator's, and that for electrons is the insulator's conduction edge less the channel's. By our own rule, the glass's valence edge passes over one filled level for every 20 anions, which in oxides usually puts it 0.2 to 0.7 eV under the highest, and with nitrogen can put it further. Its conduction edge passes over up to as many empty levels that are spread over fewer than ten atoms.", "run_times": ["r²SCAN and HSE06 on the channel's crystal in our DFT code (8 atoms): 26 s on 16 vCPUs (Intel Xeon).", "melt, quench and vibrations of the glass with PET-MAD, 6 runs (96 atoms): 1,830 to 2,358 s each on 4 vCPUs (AMD EPYC).", "r²SCAN relaxation of the glass in our DFT code, 6 runs (96 atoms): 200 to 916 s each on 16 vCPUs (AMD EPYC).", "levels of the glass in our DFT code, once with HSE06 and twice with dielectric-dependent PBE0, 6 runs (96 atoms): 263 to 400 s each on 16 vCPUs (AMD EPYC, Intel Xeon).", "melt and quench of the insulator on the channel with PET-MAD, 10 runs (212 atoms): 579 to 1,297 s each on 16 vCPUs (AMD EPYC, Intel Xeon).", "r²SCAN relaxation of the stack in our DFT code, 10 runs (212 atoms): 162 to 468 s each on 16 vCPUs (AMD EPYC, Intel Xeon)."]}